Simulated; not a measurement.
{"formula": "La4Pd3Si", "space_group": "Pmm2", "property": "surface energy and work function", "of": {"face": "(0 0 1)", "terminations": ["La, with Pd at 0.54 Å, Pd at 2.48 Å, La at 3.04 Å and La at 5.61 Å beneath it as cut", "La, with Pd at 0.70 Å beneath it as cut"]}, "method": {"name": "r²SCAN on a slab", "program": "dft", "known_error": "In our r²SCAN tests, work functions were 0.2 eV too low on average and up to 0.7 (37 faces of 16 crystals), and five elements' mean surface energies within 21% of measurement; compounds' are untested."}, "notes": ["The surface stress is rough: in our test on one face of a metal, it went from 0.8 to 1.9 N/m with the mesh and the thickness.", "The slab's two sides differ, so its energy and stress are their means, and any pair of numbers is in the order of the terminations.", "The slab is bare and stoichiometric. A learned potential (PET-OMat) chose its cut and starting positions, from which r²SCAN relaxed it, with its middle held. A reconstruction may have been missed, and no other thickness was tried."], "values": {"mean_surface_energy_J_per_m2": 0.69, "work_function_eV": [2.56, 2.55], "mean_tensile_surface_stress_averaged_over_directions_N_per_m": 1.3, "outer_atoms_move_out_from_slab_middle_A": [{"La": -0.04}, {"La": -0.03}]}, "structure": {"cell": {"a": 4.15, "b": 4.435, "c": 11.3}, "sites": [["La", "1a", 0, 0, 0], ["La", "1b", 0, 0.5, 0.2733], ["La", "1c", 0.5, 0, 0.5038], ["La", "1d", 0.5, 0.5, 0.7733], ["Pd", "1a", 0, 0, 0.7231], ["Pd", "1b", 0, 0.5, 0.5512], ["Pd", "1c", 0.5, 0, 0.2114], ["Si", "1d", 0.5, 0.5, 0.0626]], "relaxed_in": "r²SCAN", "starting_structure": "a calculated one from the Alexandria database", "slab": {"atoms": 8, "thickness_A": 11.3, "surface_cell": {"a": 4.15, "b": 4.43, "gamma": 90.0}}}, "ground_state": {"method": "r²SCAN", "program": "dft", "energy_above_hull_meV_per_atom": 24, "magnetic_order": "none"}, "notes_on_the_results": {"notes": ["The cut breaks 21.7 La–La (4.00 Å) and 10.9 La–Pd (3.14 to 3.30 Å) bonds per nm², for the two new faces together.", "Another cut of this face gives 0.69 J/m², as the mean of its two sides."]}, "run_times": {"this_property": ["The learned potential PET-OMat, first guess at the structure, which DFT may not use (8 atoms): 7 s on 4 vCPUs (AMD EPYC).", "The learned potential PET-OMat, screening and relaxations of candidate slabs, 3 runs (at most 112 atoms): from 27 s (1 face) to 2.3 min (13 faces) on 16 vCPUs (Intel Xeon), summing to 3.2 min.", "r²SCAN relaxation in a fixed cell, 5 runs (cell with vacuum): from 11 s (8 atoms, 81 k-points, 4 steps) to 71 s (24 atoms, 36 k-points, 6 steps) on 16 vCPUs (AMD EPYC), summing to 3.5 min.", "r²SCAN single point, 2 runs (8 atoms, 182 k-points, cell with vacuum): 78 to 79 s each on 4 vCPUs (Intel Xeon).", "r²SCAN single point, 6 runs: from 14 s (8 atoms, 1,040 k-points) to 54 s (24 atoms, 65 k-points, cell with vacuum) on 16 vCPUs (AMD EPYC), summing to 3.3 min.", "Together these used 2.9 vCPU-hours.", "These runs were for 5 cuts of its faces together."]}}